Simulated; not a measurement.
{"formula": "Ca3In2As4", "space_group": "Pnnm", "property": "surface energy and band edges", "of": {"face": "(0 1 0)", "termination": "Ca, with As at 0.36 Å beneath it as cut"}, "method": {"name": "r²SCAN+rVV10 on a slab, with HSE06 for the band edges that are marked so", "program": "dft", "known_error": "In our tests on ten faces, ionisation energies were on average 0.4 eV off in HSE06 and 0.8 in r²SCAN, and up to 1.1 and 1.7 too low (MgO), and seven faces' affinities 0.3 and 0.4 eV off on average, and up to 0.9 and 1.2; the surface energy is untested."}, "notes": ["The cut breaks 14.0 Ca–As (3.02 Å) bonds per nm², for the two new faces together.", "The slab is bare and stoichiometric. A learned potential (PET-OMat) chose its cut and starting positions, from which r²SCAN+rVV10 relaxed it, with its middle held. A reconstruction may have been missed."], "caution": "The crystal's structure or ground state is in some doubt; see the notes after the results.", "structure": {"cell": {"a": 6.606, "b": 16.095, "c": 4.314}, "sites": [["Ca", "2a", 0, 0, 0], ["Ca", "4g", 0.2779, 0.1954, 0], ["In", "4g", 0.14, 0.4117, 0], ["As", "4g", 0.2289, 0.827, 0], ["As", "4g", 0.2576, 0.5708, 0]], "relaxed_in": "r²SCAN+rVV10", "starting_structure": "a calculated one from the Materials Project", "slab": {"atoms": 36, "thickness_A": 32.2, "surface_cell": {"a": 4.31, "b": 6.61, "gamma": 90.0}}}, "values": {"surface_energy_J_per_m2": 0.86, "ionisation_energy_eV": 3.18, "electron_affinity_eV": 2.52, "ionisation_energy_hse06_eV": 3.25, "electron_affinity_hse06_eV": 2.37, "gap_at_face_eV": 0.66, "tensile_surface_stress_averaged_over_directions_N_per_m": 0.0, "outer_atoms_move_out_from_slab_middle_A": {"Ca": -0.24}}, "ground_state": {"method": "r²SCAN+rVV10", "program": "dft", "energy_above_hull_meV_per_atom": 0, "magnetic_order": "none"}, "notes_on_the_results": {"notes": ["The remaining notes are on the crystal's structure and ground state.", "Learned potentials relaxed some other structures of this formula and put them higher, and DFT didn't calculate them, so one may still be lower.", "At its size, the gap in r²SCAN+rVV10 is typically 20 to 40% too narrow, by our tests, and can be under half the real one."]}, "run_times": {"this_property": ["The learned potential PET-OMat, first guess at the structure, which DFT may not use (18 atoms): 7 s on 4 vCPUs (Intel Xeon).", "The learned potential PET-OMat, screening and relaxations of candidate slabs, 4 runs: from 32 s (at most 128 atoms, 1 face) to 7.4 min (at most 128 atoms, 13 faces) on 16 vCPUs (AMD EPYC), summing to 11 min.", "r²SCAN+rVV10 relaxation in a fixed cell, 6 runs (cell with vacuum): from 18 s (18 atoms, 24 k-points, 4 steps) to 2.3 min (108 atoms, 6 k-points, 4 steps) on 16 vCPUs (AMD EPYC), summing to 6.7 min.", "r²SCAN+rVV10 single point, 10 runs: from 11 s (18 atoms, 105 k-points) to 2.7 min (108 atoms, 8 k-points, cell with vacuum) on 16 vCPUs (AMD EPYC), summing to 7.8 min.", "r²SCAN+rVV10 single point, 2 runs (18 atoms, cell with vacuum): 24 s (12 k-points) and 46 s (35 k-points) on 4 vCPUs (AMD EPYC).", "r²SCAN+rVV10 single point with band energies, 3 runs (cell with vacuum): from 77 s (36 atoms, 35 k-points, bands at 26 k-points) to 6.1 min (108 atoms, 8 k-points, bands at 14 k-points) on 16 vCPUs (AMD EPYC), summing to 9.5 min.", "r²SCAN+rVV10 single point with band energies, 2 runs (18 atoms, bands at 1 k-point): 21 s (32 k-points) and 28 s (64 k-points) on 4 vCPUs (AMD EPYC).", "HSE06 single point with band energies (18 atoms, 32 k-points, bands at 1 k-point): 25 s on 32 vCPUs (AMD EPYC).", "HSE06 single point, 3 runs (cell with vacuum): from 42 s (18 atoms, 12 k-points) to 2.4 min (72 atoms, 2 k-points) on 16 vCPUs (AMD EPYC), summing to 5.1 min.", "Together these used 11 vCPU-hours.", "These runs were for 3 cuts of its faces together."]}}